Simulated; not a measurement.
{"formula": "Sr2InNbO6", "space_group": "P2_1/c", "property": "surface energy and band edges", "of": {"face": "(0 1 0)", "termination": "O, with O at 0.39 Å beneath it as cut"}, "method": {"name": "r²SCAN on a slab, with HSE06 for the band edges that are marked so", "program": "dft", "known_error": "In our tests on ten faces, ionisation energies were on average 0.4 eV off in HSE06 and 0.8 in r²SCAN, and up to 1.1 and 1.7 too low (MgO), and seven faces' affinities 0.3 and 0.4 eV off on average, and up to 0.9 and 1.2; the surface energy is untested."}, "notes": ["The band edges are the crystal's own, and leave out the face's states in the gap.", "The cut isn't flat, but goes round some atoms.", "The cut breaks 17.2 Sr–O (2.54 to 2.86 Å) and 8.6 In–O (2.16 Å) bonds per nm², besides 4.3 Sr–O (3.18 Å) contacts, for the two new faces together.", "The slab is bare and stoichiometric. A learned potential (PET-OMat) chose its cut and starting positions, from which r²SCAN relaxed it, with its middle held. A reconstruction may have been missed.", "The remaining notes are on the crystal's structure and ground state.", "In a wide-gap oxide of Ti, V, Nb, Ta, Mo or W, the gap in r²SCAN is typically 0 to 15% below the measured edge of absorption, by our tests."], "caution": "Some of these results are doubtful; see the notes after them.", "structure": {"cell": {"a": 5.734, "b": 5.769, "c": 9.947, "beta": 125.29}, "sites": [["Sr", "4e", 0.2435, 0.0303, 0.7496], ["In", "2a", 0, 0, 0], ["Nb", "2d", 0.5, 0, 0.5], ["O", "4e", 0.1909, 0.206, 0.4646], ["O", "4e", 0.2579, 0.7257, 0.4623], ["O", "4e", 0.33, 0.0162, 0.2605]], "relaxed_in": "r²SCAN", "starting_structure": "a measured one from the Crystallography Open Database", "slab": {"atoms": 60, "thickness_A": 17.3, "surface_cell": {"a": 5.73, "b": 8.12, "gamma": 89.9}}}, "values": {"surface_energy_J_per_m2": 1.41, "ionisation_energy_eV": 6.98, "electron_affinity_eV": 2.75, "ionisation_energy_hse06_eV": 7.71, "electron_affinity_hse06_eV": 2.43, "gap_at_face_eV": 2.51, "filled_surface_states_above_valence_top_eV": 0.61, "empty_surface_states_below_conduction_bottom_eV": 1.1, "tensile_surface_stress_averaged_over_directions_N_per_m": -0.2, "outer_atoms_move_out_from_slab_middle_A": {"O": -0.1}}, "ground_state": {"method": "r²SCAN", "program": "dft", "energy_above_hull_meV_per_atom": 0, "magnetic_order": "none"}, "notes_on_the_results": {"notes": ["The surface stress isn't converged with thickness: a thinner slab gives -0.7 N/m.", "Another cut of this face gives 1.29 J/m².", "The remaining notes are on the crystal's structure and ground state.", "Learned potentials relaxed some other structures of this formula and put them higher, and DFT didn't calculate them, so one may still be lower."]}, "run_times": {"this_property": ["The learned potential PET-OMat, first guess at the structure, which DFT may not use (20 atoms): 10 s on 4 vCPUs (AMD EPYC).", "The learned potential PET-OMat, screening and relaxations of candidate slabs, 4 runs (at most 128 atoms): from 69 s (1 face) to 8.8 min (14 faces) on 16 vCPUs (Intel Xeon), summing to 14 min.", "r²SCAN relaxation in a fixed cell, 8 runs (cell with vacuum): from 32 s (40 atoms, 9 k-points, 7 steps) to 65 s (60 atoms, 6 k-points, 9 steps) on 16 vCPUs (AMD EPYC), summing to 5.9 min.", "r²SCAN single point, 10 runs (cell with vacuum): from 18 s (40 atoms, 9 k-points) to 52 s (60 atoms, 16 k-points) on 16 vCPUs (AMD EPYC), summing to 6.3 min.", "r²SCAN single point, 6 runs: from 10 s (20 atoms, 48 k-points) to 43 s (40 atoms, 6 k-points, cell with vacuum) on 4 vCPUs (AMD EPYC), summing to 2.8 min.", "r²SCAN single point with band energies, 4 runs (60 atoms, cell with vacuum): from 82 s (12 k-points, bands at 22 k-points) to 2.0 min (12 k-points, bands at 29 k-points) on 16 vCPUs (AMD EPYC), summing to 6.8 min.", "r²SCAN single point with band energies, 2 runs (20 atoms, bands at 1 k-point): 11 s (24 k-points) and 13 s (36 k-points) on 4 vCPUs (AMD EPYC).", "HSE06 single point with band energies (20 atoms, 24 k-points, bands at 5 k-points): 30 s on 16 vCPUs (AMD EPYC).", "HSE06 single point, 4 runs (40 atoms, cell with vacuum): from 11 min to 14 min (both of those: 6 k-points) on 16 vCPUs (AMD EPYC), summing to 49 min.", "Together these used 22 vCPU-hours.", "These runs were for 4 cuts of its faces together."]}}